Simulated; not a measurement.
{"formula": "SrCa2Zn3", "space_group": "P4/mmm", "property": "optical response and colour of a metal", "method": {"name": "r²SCAN", "program": "dft", "known_error": "In our tests on 21 metals, its reflectance near 633 nm missed the measured one by 4 percentage points in the median, but by 19 to 28 in copper, TiN and AuAl₂, and in an earlier test by 38 in VN."}, "notes": ["The spectrum is that of independent particles, without local fields or spin–orbit coupling. The free electrons' damping isn't calculated, but taken as 0.1 eV. The transitions between bands are smeared by 0.1 eV, and their lifetimes, which would smooth peaks and dips, are left out.", "A reflectance is a flat surface's at normal incidence, and the colour is that of its mirror reflection in daylight. They and ε are means over polarisations. The film is free-standing and has that mean ε, and the sunlight is AM1.5G. The sphere is far smaller than the wavelength, and a value for a range is a mean over photon energy. The dip is the lowest clear local minimum from 390 to 750 nm, and its place is only rough.", "The lowest plasmon is taken as the first energy at which ε₁ rises through zero with an ε₂ under 2, or under 5 if that zero is sharp. The strongest peak of energy loss can lie far higher. Over 8 eV ε₁ often grazes zero, so the plasmon can be many eV wide, and another zero could have counted. Its energy hasn't been tested against measurement."], "structure": {"cell": {"a": 3.739, "c": 11.138}, "sites": [["Sr", "1a", 0, 0, 0], ["Ca", "2g", 0, 0, 0.3399], ["Zn", "1d", 0.5, 0.5, 0.5], ["Zn", "2h", 0.5, 0.5, 0.1863]], "relaxed_in": "r²SCAN", "starting_structure": "a calculated one from the Alexandria database"}, "values": {"unscreened_plasma_energy_of_free_electrons_eV": 5.4, "least_unscreened_plasma_energy_over_polarisations_eV": 4.84, "polarisation_of_plasmon_and_onset": "across c", "lowest_plasmon_eV": 9.53, "interband_onset_eV": null, "reflectance_percent": {"450 nm": 59, "550 nm": 57, "633 nm": 57, "650 nm": 55}, "permittivity_at_633_nm": {"ε1": -5.5, "ε2": 12}, "dip_in_reflectance": {"wavelength_nm": 690, "reflectance_percent": 52}, "interband_ε2": {"0.5 eV": 64, "0.75 eV": 24, "1 eV": 12, "1.25 eV": 7.2, "1.5 eV": 5.8, "2 eV": 11, "3 eV": 5.0, "5 eV": 4.2}, "plasmonic_quality_−ε1/ε2_at_633_nm": 0.47, "colour_CIELAB": {"L*": 80, "a*": 1, "b*": 0, "C*": 1}, "sunlight_absorbed_by_an_opaque_piece_percent": 31, "daylight_through_a_10_nm_film_percent": 39, "width_of_hyperbolic_range_eV": 0.0, "absorption_of_a_small_sphere_in_water_um2_per_um3": {"400 to 700 nm": 34, "700 to 1350 nm": 7.8}, "mean_interband_ε2_from_800_to_2500_nm": 18}, "ground_state": {"method": "r²SCAN", "program": "dft", "energy_above_hull_meV_per_atom": 42, "magnetic_order": "none"}, "notes_on_the_results": {"notes": ["The free electrons' plasma energy is 5.40 eV (5.7 across c and 4.8 along c). The plasmon is given for light polarised across c, where the crystal conducts best. With the transitions between bands, the lowest plasmon lies at 9.53 eV, where that polarisation's ε₁ rises through zero and ε₂, with the free electrons' part, is 0.61. By axis, the lowest plasmons are: none under 8 eV across c and 7.10 eV along c.", "Up to 8 eV, the mean ε₂ of the transitions between bands has local peaks of 11 at 2.0 eV, 4.9 at 4.4 eV and 2.5 at 7.3 eV. For light polarised across c, the ε₂ of the transitions between bands is already over 1 at 0.3 eV, the lowest energy that is looked at, so no onset is given. A clear window, in which it stays under 1 just above the plasmon, is looked for only where the plasmon lies under 5 eV.", "At 633 nm, depending on the polarisation, it reflects 55% across c and 61% along c, a contrast of 6 points.", "Between 0.5 and 5 eV, a small sphere of it in water absorbs with its most prominent peak at 3.83 eV, where its cross-section for each volume is 89 μm² per μm³ and ε is −2.4 + 3.5i for the polarisation that absorbs most. By 5 eV that cross-section has risen further, to 120. The sphere's plasmon needs ε₁ near −3.5 and a small ε₂.", "From 7.11 eV to 7.16 eV, ε₁ is negative for one polarisation and positive for another. But to count as hyperbolic it has to be larger in size than ε₂ in both, and no such range is 0.05 eV wide. Within that stretch it comes nearest at 7.12 eV, where ε is −0.23 + 2.1i across c and 0.01 + 1.9i along c."]}, "run_times": {"this_property": ["r²SCAN single point with independent-particle optics (6 atoms, 384 k-points, 192-point k-mesh for the optics, 96 bands, k·p interpolation between the k-points): 37 s on 4 vCPUs (AMD EPYC)."]}}